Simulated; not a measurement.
{"formula": "InTa7O19", "space_group": "P-6c2", "property": "electric field gradients and quadrupole couplings", "method": {"name": "r²SCAN", "program": "dft", "known_error": "In our tests on 74 crystals, 83 quadrupole couplings of various elements lay typically 10% from the measured ones, and within 25% four times in five, though small ones can be far off."}, "notes": ["The gradients are for atoms at rest. Vzz is the tensor's principal value of largest size. A coupling is the size of eQVzz/h, for the isotope's tabulated quadrupole moment Q (Stone, IAEA, INDC(NDS)-0833, 2021). A site's number counts its element's sites in the structure's order.", "Spin–orbit coupling is left out, which can move the gradients at and beside In and Ta. In our tests it moved some heavy elements' by next to nothing, and Bi's in Bi₂Se₃ by over half.", "The remaining notes are on the crystal's structure and ground state.", "The gap in r²SCAN is typically 20 to 30% too narrow, by our tests."], "caution": "Some of these results are doubtful; see the notes after them.", "values": {"sites": {"In": {"Vzz_1e21_V_per_m2": 4.2, "asymmetry": 0.0, "Vzz_axis": "along c", "isotope": "115In", "quadrupole_coupling_size_MHz": 78.5, "highest_NQR_line_MHz": 13.1}, "Ta1": {"Vzz_1e21_V_per_m2": 6.55, "asymmetry": 0.0, "isotope": "181Ta", "quadrupole_coupling_size_MHz": 502, "highest_NQR_line_MHz": 108}, "Ta2": {"Vzz_1e21_V_per_m2": 28.3, "asymmetry": 0.7, "isotope": "181Ta", "quadrupole_coupling_size_MHz": 2171, "highest_NQR_line_MHz": 441}, "O1": {"Vzz_1e21_V_per_m2": -1.34, "asymmetry": 0.0, "isotope": "17O", "quadrupole_coupling_size_MHz": 0.827, "highest_NQR_line_MHz": 0.248}, "O2": {"Vzz_1e21_V_per_m2": -2.05, "asymmetry": 0.0, "isotope": "17O", "quadrupole_coupling_size_MHz": 1.27, "highest_NQR_line_MHz": 0.38}, "O3": {"Vzz_1e21_V_per_m2": 2.49, "asymmetry": 0.79, "isotope": "17O", "quadrupole_coupling_size_MHz": 1.54, "highest_NQR_line_MHz": 0.422}, "O4": {"Vzz_1e21_V_per_m2": 3.07, "asymmetry": 0.99, "isotope": "17O", "quadrupole_coupling_size_MHz": 1.9, "highest_NQR_line_MHz": 0.504}, "O5": {"Vzz_1e21_V_per_m2": 2.54, "asymmetry": 0.27, "isotope": "17O", "quadrupole_coupling_size_MHz": 1.57, "highest_NQR_line_MHz": 0.465}}}, "structure": {"cell": {"a": 6.19, "c": 20.011}, "sites": [["In", "2a", 0, 0, 0], ["Ta", "2c", "1/3", "2/3", 0], ["Ta", "12l", 0.0268, 0.3324, 0.1558], ["O", "4g", 0, 0, 0.1369], ["O", "4h", "1/3", "2/3", 0.1622], ["O", "6k", 0.0493, 0.301, 0.25], ["O", "12l", 0.0987, 0.3678, 0.0553], ["O", "12l", 0.4213, 0.0876, 0.6529]], "relaxed_in": "r²SCAN", "starting_structure": "a calculated one from the Materials Project"}, "ground_state": {"method": "r²SCAN", "program": "dft", "energy_above_hull_meV_per_atom": 32, "magnetic_order": "none"}, "notes_on_the_results": {"notes": ["By Löwdin's projections, In's p orbital along the axis of Vzz holds 0.35 electrons, and the two across it 0.35 each on average. These counts move charge from anions to cations, so they compare only between sites with like neighbours, and to about 0.03 electron. In our tests an imbalance of under 0.2 electron followed the gradient poorly.", "Where the asymmetry is near 1, Vzz's sign and axis say little."]}, "run_times": {"this_property": ["r²SCAN single point with electric field gradients (54 atoms, 72 k-points): 25 s on 16 vCPUs (AMD EPYC).", "r²SCAN single point (54 atoms, 72 k-points): 42 s on 16 vCPUs (AMD EPYC).", "Together these used 18 vCPU-minutes."]}}